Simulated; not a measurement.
{"series": "recombinative desorption, as the reaction changes (crystal: InN; face: (000-1); cover of the other sites: H; site: two neighbouring top atoms)", "what_changes": "the reaction", "about": "These values are gathered from the members' own records, and the series may have further members that aren't given here. A pair of members is compared in the methods that have both. The methods disagree on it if two put it in opposite orders, each by more than any stated margin, and it's otherwise too close to tell if one is within that margin. Signs are counted likewise. A percentage is null where the mean size is within the margin. Agreement between methods doesn't show that they're right.", "quantities": [{"quantity": "the barrier from the lowest earlier minimum on the surface to the saddle, in eV", "methods_and_checks": ["Plane-wave PAW DFT on slabs in the DFT code, with no zero-point terms. A learned potential proposed the structures, r²SCAN+rVV10 converged them, and any other method is a single point on those. This sort of step missed our check against measurements. Against 6 measured barriers to the desorption of H₂ from Si, Ge and diamond, and of HCl and HBr from Ge, with zero-point terms added and the lowest of our mechanisms for each, r²SCAN+rVV10 was off by 0.33 eV on average (15% of their mean size), and too high in 4. On the same structures the error was 0.34 eV (15%) in HSE06-D3(BJ), 0.43 eV (19%) in rev-vdW-DF2, 0.49 eV (21%) in RPBE. Of 8 differences over 0.3 eV between those cases, r²SCAN+rVV10 had the right sign in 8, and was off by 0.63 eV (39%) on average. Most of the references rest on desorption peaks with an assumed prefactor, and are uncertain by about 15%. The largest misses, on diamond, are each for one mechanism. RPBE has no dispersion term, so can put a state that dispersion binds, as it does a large adsorbed molecule, far too high. The methods' agreement is therefore also counted without it."], "members": [{"member": "CH₃* + H* → CH₄(g), at two neighbouring top atoms (N–CH₃ and N–H), with one top atom in four uncovered", "note": "Only a part of the step has a saddle."}, {"member": "C₂H₅* + H* → C₂H₆(g), at two neighbouring top atoms (N–C₂H₅ and N–H), with one top atom in four uncovered", "note": "Its own record lists a doubt.", "r²SCAN+rVV10": 3.76, "HSE06-D3(BJ)": 4.04, "rev-vdW-DF2": 3.81, "RPBE": 3.5}, {"member": "H* + H* → H₂(g), at two neighbouring top atoms (N–H and N–H), with one top atom in four uncovered", "note": "Its own record lists a doubt.", "r²SCAN+rVV10": 4.86, "HSE06-D3(BJ)": 5.15, "rev-vdW-DF2": 4.82, "RPBE": 4.78}, {"member": "SiH₃* + H* → SiH₄(g), at two neighbouring top atoms (N–SiH₃ and N–H), with one top atom in four uncovered", "note": "No path was found."}], "agreement": {"margin": 0.03, "all methods but RPBE": {"on_each_member's_sign": {"agree": 2, "disagree": 0}, "on_each_pair's_order": {"agree": 1, "disagree": 0}}, "all methods": {"on_each_member's_sign": {"agree": 2, "disagree": 0}, "on_each_pair's_order": {"agree": 1, "disagree": 0}}, "HSE06-D3(BJ) against r²SCAN+rVV10": {"on_each_member's_sign": {"agree": 2, "disagree": 0}, "on_each_pair's_order": {"agree": 1, "disagree": 0}, "mean_difference": 0.285, "mean_absolute_difference_as_percent_of_the_mean_size": 6.6, "mean_absolute_difference_in_changes_between_members_as_percent_of_their_mean_size": 0.9}, "rev-vdW-DF2 against r²SCAN+rVV10": {"on_each_member's_sign": {"agree": 2, "disagree": 0}, "on_each_pair's_order": {"agree": 1, "disagree": 0}, "mean_difference": 0.005, "mean_absolute_difference_as_percent_of_the_mean_size": 1.0, "mean_absolute_difference_in_changes_between_members_as_percent_of_their_mean_size": 8.2}, "RPBE against r²SCAN+rVV10": {"on_each_member's_sign": {"agree": 2, "disagree": 0}, "on_each_pair's_order": {"agree": 1, "disagree": 0}, "mean_difference": -0.17, "mean_absolute_difference_as_percent_of_the_mean_size": 3.9, "mean_absolute_difference_in_changes_between_members_as_percent_of_their_mean_size": 16.4}}}, {"quantity": "the largest rise on the whole way from the reactants to the products, any desorption included, in eV", "methods_and_checks": ["Plane-wave PAW DFT on slabs in the DFT code, with no zero-point terms. A learned potential proposed the structures, r²SCAN+rVV10 converged them, and any other method is a single point on those. This sort of step missed our check against measurements. Against 6 measured barriers to the desorption of H₂ from Si, Ge and diamond, and of HCl and HBr from Ge, with zero-point terms added and the lowest of our mechanisms for each, r²SCAN+rVV10 was off by 0.33 eV on average (15% of their mean size), and too high in 4. On the same structures the error was 0.34 eV (15%) in HSE06-D3(BJ), 0.43 eV (19%) in rev-vdW-DF2, 0.49 eV (21%) in RPBE. Of 8 differences over 0.3 eV between those cases, r²SCAN+rVV10 had the right sign in 8, and was off by 0.63 eV (39%) on average. Most of the references rest on desorption peaks with an assumed prefactor, and are uncertain by about 15%. The largest misses, on diamond, are each for one mechanism. RPBE has no dispersion term, so can put a state that dispersion binds, as it does a large adsorbed molecule, far too high. The methods' agreement is therefore also counted without it."], "members": [{"member": "CH₃* + H* → CH₄(g), at two neighbouring top atoms (N–CH₃ and N–H), with one top atom in four uncovered", "note": "Its own record lists a doubt. One of its bonds parts where no saddle was located, so its value may be too low.", "r²SCAN+rVV10": 3.76, "HSE06-D3(BJ)": 4.05, "rev-vdW-DF2": 3.84, "RPBE": 3.61}, {"member": "C₂H₅* + H* → C₂H₆(g), at two neighbouring top atoms (N–C₂H₅ and N–H), with one top atom in four uncovered", "note": "Its own record lists a doubt.", "r²SCAN+rVV10": 3.78, "HSE06-D3(BJ)": 4.09, "rev-vdW-DF2": 3.85, "RPBE": 3.5}, {"member": "H* + H* → H₂(g), at two neighbouring top atoms (N–H and N–H), with one top atom in four uncovered", "note": "Its own record lists a doubt.", "r²SCAN+rVV10": 4.86, "HSE06-D3(BJ)": 5.15, "rev-vdW-DF2": 4.82, "RPBE": 4.78}, {"member": "SiH₃* + H* → SiH₄(g), at two neighbouring top atoms (N–SiH₃ and N–H), with one top atom in four uncovered", "note": "No path was found."}], "agreement": {"margin": 0.03, "all methods but RPBE": {"on_each_member's_sign": {"agree": 3, "disagree": 0}, "on_each_pair's_order": {"agree": 2, "disagree": 0, "too_close_to_tell": 1}}, "all methods": {"on_each_member's_sign": {"agree": 3, "disagree": 0}, "on_each_pair's_order": {"agree": 2, "disagree": 1}}, "HSE06-D3(BJ) against r²SCAN+rVV10": {"on_each_member's_sign": {"agree": 3, "disagree": 0}, "on_each_pair's_order": {"agree": 2, "disagree": 0, "too_close_to_tell": 1}, "mean_difference": 0.297, "mean_absolute_difference_as_percent_of_the_mean_size": 7.2, "mean_absolute_difference_in_changes_between_members_as_percent_of_their_mean_size": 1.8}, "rev-vdW-DF2 against r²SCAN+rVV10": {"on_each_member's_sign": {"agree": 3, "disagree": 0}, "on_each_pair's_order": {"agree": 2, "disagree": 0, "too_close_to_tell": 1}, "mean_difference": 0.0367, "mean_absolute_difference_as_percent_of_the_mean_size": 1.5, "mean_absolute_difference_in_changes_between_members_as_percent_of_their_mean_size": 10.9}, "RPBE against r²SCAN+rVV10": {"on_each_member's_sign": {"agree": 3, "disagree": 0}, "on_each_pair's_order": {"agree": 2, "disagree": 0, "too_close_to_tell": 1}, "mean_difference": -0.17, "mean_absolute_difference_as_percent_of_the_mean_size": 4.1, "mean_absolute_difference_in_changes_between_members_as_percent_of_their_mean_size": 18.2}}}, {"quantity": "the reaction energy, in eV", "methods_and_checks": ["Plane-wave PAW DFT on slabs in the DFT code, with no zero-point terms. A learned potential proposed the structures, r²SCAN+rVV10 converged them, and any other method is a single point on those. This sort of step missed our check against measurements. Against 6 measured barriers to the desorption of H₂ from Si, Ge and diamond, and of HCl and HBr from Ge, with zero-point terms added and the lowest of our mechanisms for each, r²SCAN+rVV10 was off by 0.33 eV on average (15% of their mean size), and too high in 4. On the same structures the error was 0.34 eV (15%) in HSE06-D3(BJ), 0.43 eV (19%) in rev-vdW-DF2, 0.49 eV (21%) in RPBE. Of 8 differences over 0.3 eV between those cases, r²SCAN+rVV10 had the right sign in 8, and was off by 0.63 eV (39%) on average. Most of the references rest on desorption peaks with an assumed prefactor, and are uncertain by about 15%. The largest misses, on diamond, are each for one mechanism. RPBE has no dispersion term, so can put a state that dispersion binds, as it does a large adsorbed molecule, far too high. The methods' agreement is therefore also counted without it."], "members": [{"member": "CH₃* + H* → CH₄(g), at two neighbouring top atoms (N–CH₃ and N–H), with one top atom in four uncovered", "note": "Its own record lists a doubt.", "r²SCAN+rVV10": 3.54, "HSE06-D3(BJ)": 3.85, "rev-vdW-DF2": 3.65, "RPBE": 3.09}, {"member": "C₂H₅* + H* → C₂H₆(g), at two neighbouring top atoms (N–C₂H₅ and N–H), with one top atom in four uncovered", "note": "Its own record lists a doubt.", "r²SCAN+rVV10": 3.78, "HSE06-D3(BJ)": 4.09, "rev-vdW-DF2": 3.85, "RPBE": 3.06}, {"member": "H* + H* → H₂(g), at two neighbouring top atoms (N–H and N–H), with one top atom in four uncovered", "note": "Its own record lists a doubt.", "r²SCAN+rVV10": 4.73, "HSE06-D3(BJ)": 5.06, "rev-vdW-DF2": 4.71, "RPBE": 4.49}, {"member": "SiH₃* + H* → SiH₄(g), at two neighbouring top atoms (N–SiH₃ and N–H), with one top atom in four uncovered", "r²SCAN+rVV10": 5.24, "HSE06-D3(BJ)": 5.59, "rev-vdW-DF2": 5.16, "RPBE": 4.51}], "agreement": {"margin": 0.03, "all methods but RPBE": {"on_each_member's_sign": {"agree": 4, "disagree": 0}, "on_each_pair's_order": {"agree": 6, "disagree": 0}}, "all methods": {"on_each_member's_sign": {"agree": 4, "disagree": 0}, "on_each_pair's_order": {"agree": 4, "disagree": 0, "too_close_to_tell": 2}}, "HSE06-D3(BJ) against r²SCAN+rVV10": {"on_each_member's_sign": {"agree": 4, "disagree": 0}, "on_each_pair's_order": {"agree": 6, "disagree": 0}, "mean_difference": 0.325, "mean_absolute_difference_as_percent_of_the_mean_size": 7.5, "mean_absolute_difference_in_changes_between_members_as_percent_of_their_mean_size": 2.3}, "rev-vdW-DF2 against r²SCAN+rVV10": {"on_each_member's_sign": {"agree": 4, "disagree": 0}, "on_each_pair's_order": {"agree": 6, "disagree": 0}, "mean_difference": 0.02, "mean_absolute_difference_as_percent_of_the_mean_size": 1.6, "mean_absolute_difference_in_changes_between_members_as_percent_of_their_mean_size": 10.9}, "RPBE against r²SCAN+rVV10": {"on_each_member's_sign": {"agree": 4, "disagree": 0}, "on_each_pair's_order": {"agree": 4, "disagree": 0, "too_close_to_tell": 2}, "mean_difference": -0.535, "mean_absolute_difference_as_percent_of_the_mean_size": 12.4, "mean_absolute_difference_in_changes_between_members_as_percent_of_their_mean_size": 28.8}}}]}